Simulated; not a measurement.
{"formula": "AcAg2InF8", "space_group": "P2/m", "property": "Bader charges", "method": {"name": "r²SCAN, with Bader's analysis of the density", "program": "our DFT code", "known_error": "In our tests on over 100 crystals, our DFT code's and VASP's mean charges of an element differed by 0.01 e in the median, and by about 0.3 e at most, in perchlorates, where our DFT code's match a calculation with all the electrons."}, "notes": ["Sites are numbered by element in the order of the structure's list, and are given only where an element's atoms differ by 0.05 e or more.", "A Bader charge is not an oxidation state: in a salt it's usually smaller, and in an alloy it also counts how the atoms share the space.", "Our own script averages the atoms' charges, and gives any maximum of the density on a bond between two like atoms of a non-metal or metalloid to those atoms.", "The values leave out spin–orbit coupling.", "The remaining notes are on the crystal's structure and ground state.", "r²SCAN puts Cu's and Ag's filled d levels too high, so such a compound's gap is typically 1 to 2 eV too narrow, and can close."], "structure": {"cell": {"a": 4.15, "b": 7.761, "c": 5.731, "beta": 94.28}, "sites": [["Ag", "2i", 0, 0.2278, 0], ["In", "1g", 0.5, 0, 0.5], ["Ac", "1h", 0.5, 0.5, 0.5], ["F", "2m", 0.0662, 0, 0.291], ["F", "2n", 0.013, 0.5, 0.7439], ["F", "4o", 0.4436, 0.2205, 0.72]], "relaxed_in": "r²SCAN", "starting_structure": "a calculated one from the Alexandria database"}, "values": {"mean_charges_e": {"Ag": 0.81, "In": 2.2, "Ac": 2.49, "F": -0.79}, "charges_of_unlike_sites_e": {"F1": -0.76, "F2": -0.82, "F3": -0.79}, "mean_basin_volumes_Å3": {"Ag": 19.4, "In": 11.4, "Ac": 21.4, "F": 13.9}}, "ground_state": {"method": "r²SCAN", "program": "our DFT code", "energy_above_hull_meV_per_atom": 86, "magnetic_order": "none"}, "run_times": {"this_property": ["Our DFT code, r²SCAN single point with Bader charges (12 atoms, 216 k-points): 56 s on 4 vCPUs (Intel Xeon)."]}}